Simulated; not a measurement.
{"formula": "Cs4Fe2O5", "space_group": "C2/c", "property": "electronic permittivity and Born charges", "method": {"name": "HSE06 perturbation theory, with the ions held, on the structure from r²SCAN+U (U = 2.5 eV on Fe), in its magnetic order", "program": "dft", "known_error": "In our tests of HSE06 on 15 magnetic insulators, beside four in which it gave no value or didn't finish, the electronic permittivity was typically 6% from the measured one, and no crystal's mean error was much over 10%, except in two compounds of Eu, whose values were 20 and 51% too high."}, "notes": ["The indices and the reflectance, at normal incidence, hold well below the gap and above the vibrations, and the polarisability is by Clausius and Mossotti's relation. A single permittivity is a mean over directions, and the single index and the reflectance follow from the mean electronic permittivity. The principal indices are listed lowest first, and the birefringence is their spread.", "Tensors have x along a and y in the plane of a and b, and a Born tensor is that of the atom at its site's listed position, with a row for each direction of the field. An element's sites are numbered in the structure's order.", "The structure's stability wasn't tested in HSE06.", "The remaining notes are on the crystal's structure and ground state.", "In our tests on oxides, the gap in r²SCAN with a U missed measured ones by 0.5 eV on average, and was about as often too wide as too narrow.", "r²SCAN+U can choose the wrong magnetic order, or give one to a crystal that really has none."], "values": {"electronic_permittivity": 3.28, "refractive_index": 1.81, "principal_refractive_indices": [1.72, 1.843, 1.867], "birefringence": 0.147, "reflectance_below_the_gap": 0.083, "electronic_polarisability_Å3_per_formula_unit": 25.7, "electronic_permittivity_tensor": [[3.12, 0, 0.24], [0, 3.4, 0], [0.24, 0, 3.32]], "born_charges_e": [{"site": "Cs1", "mean": 1.35, "tensor": [[1.19, 0, -0.06], [0, 1.52, 0], [-0.13, 0, 1.32]]}, {"site": "Cs2", "mean": 1.44, "tensor": [[1.46, 0, 0.05], [0, 1.58, 0], [0.12, 0, 1.27]]}, {"site": "Cs3", "mean": 1.32, "tensor": [[1.37, 0.09, -0.14], [0.09, 1.21, -0.07], [-0.14, -0.06, 1.39]]}, {"site": "Fe", "mean": 2.46, "tensor": [[2.04, 0.07, 0.85], [0.01, 2.7, -0.01], [0.85, 0.08, 2.64]]}, {"site": "O1", "mean": -2.09, "tensor": [[-1.4, -0.72, -0.55], [-0.53, -3.07, -0.71], [-0.57, -0.98, -1.8]]}, {"site": "O2", "mean": -1.96, "tensor": [[-2.26, -0.01, -0.02], [0.1, -1.34, -0.03], [-0.01, 0.05, -2.28]]}, {"site": "O3", "mean": -2.17, "tensor": [[-1.78, 0.41, -0.41], [0.39, -2.59, 0.57], [-0.41, 0.61, -2.14]]}]}, "structure": {"cell": {"a": 7.454, "b": 18.169, "c": 7.689, "beta": 107.13}, "sites": [["Cs", "4e", 0, 0.0183, 0.25], ["Cs", "4e", 0, 0.4661, 0.25], ["Cs", "8f", 0.1542, 0.3214, 0.614], ["Fe", "8f", 0.1487, 0.1585, 0.9006], ["O", "4c", 0.25, 0.25, 0], ["O", "8f", 0.1204, 0.1526, 0.6422], ["O", "8f", 0.2224, 0.4186, 0.9682]], "relaxed_in": "r²SCAN+U (U = 2.5 eV on Fe)", "starting_structure": "a calculated one from the Materials Project"}, "ground_state": {"method": "r²SCAN+U", "program": "dft", "energy_above_hull_meV_per_atom": 0, "magnetic_order": "antiferromagnetic"}, "notes_on_the_results": {"notes": ["The remaining notes are on the crystal's structure and ground state.", "An estimate puts this formula's other structure higher. It rests on a stored DFT result in the DFT code's r²SCAN+U+rVV10, shifted by a fit to the scale of the DFT code's r²SCAN+U. Only the shift depends on a structure that a learned potential relaxed."]}, "run_times": {"this_property": ["HSE06 single point (22 atoms, 12 k-points, spin-polarised): 48 s on 16 vCPUs (AMD EPYC).", "HSE06 DFPT permittivity and Born charges with their ground state (22 atoms, 12 k-points, further k-points of its own for the field's response, spin-polarised): 9.9 min on 32 vCPUs (Intel Xeon).", "Together these used 5.5 vCPU-hours."]}}